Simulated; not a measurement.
{"formula": "LaGa6", "space_group": "P4/nbm", "property": "phonon spectrum", "method": {"name": "harmonic phonons by finite displacements in r²SCAN", "program": "Our DFT code for the forces and phonopy 4.13 for the interpolation, with our own scripts for the force constants and sums", "known_error": "In our tests of r²SCAN, 11 of 136 crystals with a measured structure had an imaginary mode, and in 7 crystals whose lowest mode was at 20i to 73i cm⁻¹, VASP's lay within 9 cm⁻¹ of it."}, "notes": ["The force constants are from frozen waves at 6 distinct wavevectors, on a superlattice that is at least 12 Å across.", "The electrons are smeared by 0.15 eV, which weakens any anomaly that comes from the Fermi surface.", "The zone's boundary is listed only where a wave doubles the cell.", "In a metal an imaginary mode can depend on the functional: in our test on a compound without moments, one of about 70i cm⁻¹ in r²SCAN was a real 75 in PBEsol.", "The k-points can move a metal's low modes far: in our tests a denser mesh raised one by half in one metal, and made a large imaginary one real in another.", "The dispersion's lines are in the reciprocal axes of the conventional cell, and run from Γ up to the wave that doubles the primitive cell. A point with * is interpolated, which is least sure for the lowest branches, and can make a real mode imaginary.", "A negative frequency is an imaginary one.", "The remaining notes are on the crystal's structure and ground state.", "A real form can lie above another if it is made at high pressure or temperature. DFT can also misrank two forms, as r²SCAN puts rutile above anatase, and hcp Co above bcc."], "caution": "Some of these results are doubtful; see the notes after them.", "values": {"has_imaginary_modes": true, "most_imaginary_frequency_cm-1": -60, "most_imaginary_at": "Γ", "highest_frequency_cm-1": 270, "optical_frequencies_at_gamma_cm-1": [-60, -60, -26, -26, -21, 17, 21, 67, 70, 70, 71, 90, 90, 106, 106, 112, 118, 118, 118, 120, 129, 133, 134, 160, 160, 176, 176, 178, 196, 206, 206, 206, 206, 219, 245, 252, 252, 254, 270], "frequencies_at_zone_boundary_cm-1": {"Z": [-60, -60, -27, -27, -5, 4, 25, 47, 47, 49, 64, 67, 67, 83, 83, 98, 107, 109, 109, 110, 116, 116, 124, 127, 129, 133, 134, 157, 157, 181, 181, 202, 204, 204, 207, 207, 242, 246, 252, 252, 253, 262], "X": [-35, -35, -30, -30, 35, 35, 55, 55, 59, 59, 72, 72, 82, 82, 86, 86, 101, 101, 109, 109, 118, 118, 122, 122, 122, 122, 173, 173, 177, 177, 190, 190, 193, 193, 206, 206, 240, 240, 249, 249, 264, 264], "A": [-34, -34, 51, 51, 57, 57, 60, 60, 74, 74, 78, 78, 82, 82, 82, 82, 103, 103, 105, 105, 119, 119, 129, 129, 147, 147, 162, 162, 181, 181, 188, 188, 204, 204, 205, 205, 246, 246, 252, 252, 254, 254], "R": [-33, -33, -32, -32, 33, 33, 52, 52, 65, 65, 74, 74, 80, 80, 98, 98, 102, 102, 111, 111, 111, 111, 126, 126, 126, 126, 140, 140, 188, 188, 194, 194, 197, 197, 208, 208, 246, 246, 249, 249, 256, 256], "M": [34, 34, 41, 41, 45, 45, 64, 64, 71, 71, 78, 78, 80, 80, 88, 88, 102, 102, 117, 117, 119, 119, 124, 124, 143, 143, 153, 153, 180, 180, 196, 196, 205, 205, 206, 206, 231, 231, 255, 255, 262, 262]}, "dispersion_cm-1": {"(ζ, 0, 0)": {"ζ = 0": [-60, -60, -26, -26, -21, 0, 0, 0, 17, 21, 67, 70, 70, 71, 90, 90, 106, 106, 112, 118, 118, 118, 120, 129, 133, 134, 160, 160, 176, 176, 178, 196, 206, 206, 206, 206, 219, 245, 252, 252, 254, 270], "ζ = 1/4*": [-52, -52, -30, 11, 25, 28, 31, 35, 37, 61, 63, 71, 75, 76, 87, 90, 96, 105, 109, 116, 116, 118, 119, 127, 129, 131, 163, 172, 174, 176, 182, 195, 201, 202, 203, 207, 228, 246, 248, 252, 258, 268], "ζ = 1/2": [-35, -35, -30, -30, 35, 35, 55, 55, 59, 59, 72, 72, 82, 82, 86, 86, 101, 101, 109, 109, 118, 118, 122, 122, 122, 122, 173, 173, 177, 177, 190, 190, 193, 193, 206, 206, 240, 240, 249, 249, 264, 264]}, "(ζ, ζ, 0)": {"ζ = 0": [-60, -60, -26, -26, -21, 0, 0, 0, 17, 21, 67, 70, 70, 71, 90, 90, 106, 106, 112, 118, 118, 118, 120, 129, 133, 134, 160, 160, 176, 176, 178, 196, 206, 206, 206, 206, 219, 245, 252, 252, 254, 270], "ζ = 1/4*": [-39, -37, -21, 26, 27, 36, 48, 50, 56, 62, 71, 72, 84, 85, 86, 88, 90, 106, 112, 114, 117, 118, 119, 123, 126, 137, 157, 176, 178, 183, 183, 184, 202, 203, 206, 206, 229, 243, 249, 254, 259, 267], "ζ = 1/2": [34, 34, 41, 41, 45, 45, 64, 64, 71, 71, 78, 78, 80, 80, 88, 88, 102, 102, 117, 117, 119, 119, 124, 124, 143, 143, 153, 153, 180, 180, 196, 196, 205, 205, 206, 206, 231, 231, 255, 255, 262, 262]}, "(0, 0, ζ)": {"ζ = 0": [-60, -60, -26, -26, -21, 0, 0, 0, 17, 21, 67, 70, 70, 71, 90, 90, 106, 106, 112, 118, 118, 118, 120, 129, 133, 134, 160, 160, 176, 176, 178, 196, 206, 206, 206, 206, 219, 245, 252, 252, 254, 270], "ζ = 1/4*": [-60, -60, -26, -26, -17, 9, 24, 31, 31, 56, 59, 67, 69, 69, 86, 86, 108, 108, 109, 117, 117, 117, 122, 129, 133, 134, 157, 158, 158, 179, 179, 199, 205, 205, 207, 207, 231, 246, 252, 252, 254, 267], "ζ = 1/2": [-60, -60, -27, -27, -5, 4, 25, 47, 47, 49, 64, 67, 67, 83, 83, 98, 107, 109, 109, 110, 116, 116, 124, 127, 129, 133, 134, 157, 157, 181, 181, 202, 204, 204, 207, 207, 242, 246, 252, 252, 253, 262]}}, "density_of_states": {"bin_width_cm-1": 20, "percent_of_modes": [2, 5, 6, 10, 8, 15, 8, 3, 4, 8, 8, 2, 10, 2], "percent_imaginary": 7.2}, "mean_frequency_cm-1": null, "zero_point_energy_meV_per_atom": null, "vibrational_entropy_J_per_K_mol_atoms": null, "isochoric_heat_capacity_J_per_K_mol_atoms": null}, "structure": {"origin_choice": 2, "cell": {"a": 6.084, "c": 7.687}, "sites": [["La", "2c", 0.75, 0.25, 0], ["Ga", "4g", 0.25, 0.25, 0.161], ["Ga", "8m", 0.0186, 0.9814, 0.3422]], "relaxed_in": "r²SCAN", "starting_structure": "a calculated one from the Materials Project"}, "ground_state": {"method": "r²SCAN", "program": "our DFT code", "energy_above_hull_meV_per_atom": 15, "magnetic_order": "none"}, "notes_on_the_results": {"notes": ["The imaginary modes weren't calculated again with more k-points, although too few can make one where the bands are steep.", "There are imaginary modes at 5 of the 6 wavevectors that were calculated. The lowest calculated mode is 60i cm⁻¹ at Γ. It has 100% of its kinetic energy on Ga, and moves the atoms mostly perpendicular to c. Ga moves furthest. So the crystal, as calculated, would distort at 0 K, unless zero-point motion prevents it. Heat can make such a structure stable, which harmonic phonons can't show.", "The sums over the modes don't count as values, since they need every mode to be real. With every imaginary mode, which is 7.2% of all, taken as a real one of the same size, the sums over the zone give a mean frequency of 129 cm⁻¹, a zero-point energy of 24.1 meV per atom, and at 298 K an entropy of 42.5 and a heat capacity of 23.9 J/(K·mol of atoms). The lowest gap in the spectrum runs from 208 to 219 cm⁻¹.", "The remaining notes are on the crystal's structure and ground state.", "The crystal lies 15 meV per atom above another structure of this formula, one from our own calculations in space group C2/m."]}, "run_times": {"this_property": ["Our DFT code, r²SCAN single point (14 atoms, 384 k-points): 25 s on 4 vCPUs (AMD EPYC).", "Our DFT code, r²SCAN single point, 32 runs: from 41 s (14 atoms, 384 k-points) to 2.4 min (28 atoms, 192 k-points) on 16 vCPUs, summing to 47 min.", "phonopy, phonon spectrum and thermal properties from given force constants (14 atoms): 1 s on 4 vCPUs (AMD EPYC).", "phonopy, phonon density of states from given force constants (14 atoms): 1 s on 4 vCPUs (AMD EPYC).", "phonopy, phonon dispersion from given force constants (14 atoms): 2 s on 4 vCPUs (AMD EPYC).", "Together these used 13 vCPU-hours."]}}